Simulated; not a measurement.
{"formula": "Au4Zn3Al", "space_group": "I4/mmm", "property": "electric field gradients and quadrupole couplings", "method": {"name": "r²SCAN", "program": "dft", "known_error": "In our tests on 74 crystals, 83 quadrupole couplings of various elements lay typically 10% from the measured ones, and within 25% four times in five, though small ones can be far off."}, "notes": ["Spin–orbit coupling is left out, which can move the gradients at and beside Au. In our tests it moved some heavy elements' by next to nothing, and Bi's in Bi₂Se₃ by over half."], "caution": "Some of these results are doubtful; see the notes after them.", "structure": {"cell": {"a": 4.493, "c": 12.437}, "sites": [["Au", "8g", 0, 0.5, 0.1238], ["Zn", "2a", 0, 0, 0], ["Zn", "4e", 0, 0, 0.2496], ["Al", "2b", 0, 0, 0.5]], "relaxed_in": "r²SCAN", "starting_structure": "a calculated one from the Alexandria database"}, "values": {"sites": null}, "ground_state": {"method": "r²SCAN", "program": "dft", "energy_above_hull_meV_per_atom": 30, "magnetic_order": "none"}, "notes_on_the_results": {"notes": ["The gradients are for atoms at rest. Vzz is the tensor's principal value of largest size, in 10²¹ V/m², and η its asymmetry. C_Q is the size of eQVzz/h, for ¹⁹⁷Au, which has spin 3/2 and Q = +547 mb (Stone, IAEA, INDC(NDS)-0833, 2021). A site's number counts its element's sites in the structure's order. None is given as a value, since a gradient at Au didn't settle.", "The gradient at Au didn't settle, since its Vzz of about −1.80 changes by 0.82 on a coarser mesh of k-points.", "Vzz at other sites: Zn1 −0.28, Zn2 −0.03, Al −0.02.", "At another element's site that isn't called unsure, a coarser mesh of k-points may change the gradient by up to a quarter, or by 0.04 × 10²¹ V/m² where it is small."]}, "run_times": {"this_property": ["r²SCAN single point with electric field gradients (8 atoms, 3,200 k-points, 800 eV cutoff): 28 s on 16 vCPUs (AMD EPYC).", "r²SCAN single point with electric field gradients (8 atoms, 1,600 k-points, 800 eV cutoff): 53 s on 4 vCPUs (AMD EPYC).", "Together these used 11 vCPU-minutes."]}}